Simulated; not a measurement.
{"formula": "Tl2GeBrCl3", "space_group": "I4mm", "property": "effective masses", "method": {"name": "r²SCAN+rVV10 without spin–orbit coupling or phonons, as the bare bands' conductivity masses, averaged over each edge's carriers at 300 K", "program": "The DFT code and BoltzTraP2 26.3.1", "known_error": "In our tests against HSE06 with spin–orbit coupling, r²SCAN's mean masses were 8% off for the electrons of 12 semiconductors and 13% off for the holes of nine, which were mostly too light."}, "notes": ["A carrier's mass is the harmonic mean over directions.", "The distance to the next band is the least at one k-point, among the states within 0.1 eV of the edge.", "Spin–orbit coupling on its heavy atoms can change the masses markedly.", "Coordinates of k are in the reciprocal axes of the conventional cell.", "The remaining notes are on the crystal's structure and ground state.", "Without spin–orbit coupling, the gap in r²SCAN+rVV10 of a halide of Tl or Pb is typically about 10% too narrow."], "values": {"electron_mass_mₑ": 0.31, "electron_masses_by_direction_mₑ": {"in the ab plane": 0.21, "along c": 17}, "electron_density_of_states_mass_mₑ": 1.2, "effective_density_of_conduction_states_at_300_K_per_cm3": 3.3e+19, "conduction_bottom_at": "zone-boundary point k = (0.5, 0.5, 0)", "distance_to_the_next_conduction_band_eV": 0.0, "hole_mass_mₑ": 0.18, "hole_masses_by_direction_mₑ": {"in the ab plane": 0.12, "along c": 3.9}, "hole_density_of_states_mass_mₑ": 0.47, "effective_density_of_valence_states_at_300_K_per_cm3": 8.1e+18, "valence_top_at": "zone-boundary point k = (0.5, 0.5, 0)", "distance_to_the_next_valence_band_eV": 2.46}, "structure": {"cell": {"a": 5.12, "c": 16.166}, "sites": [["Tl", "2a", 0, 0, 0], ["Tl", "2a", 0, 0, 0.2796], ["Ge", "2a", 0, 0, 0.6293], ["Br", "2a", 0, 0, 0.8079], ["Cl", "2a", 0, 0, 0.4719], ["Cl", "4b", 0, 0.5, 0.1338]], "relaxed_in": "r²SCAN+rVV10", "starting_structure": "a calculated one from the Open Quantum Materials Database"}, "ground_state": {"method": "r²SCAN+rVV10", "program": "dft", "energy_above_hull_meV_per_atom": 55, "magnetic_order": "none"}, "run_times": {"this_property": ["r²SCAN+rVV10 single point with band energies (7 atoms, 75 k-points, bands at 30 k-points): 10 s on 4 vCPUs (Intel Xeon).", "r²SCAN+rVV10 single point with band energies, 5 runs (7 atoms, 75 k-points): from 10 s (bands at 110 k-points) to 18 s (bands at 320 k-points) on 16 vCPUs (Intel Xeon), summing to 67 s.", "BoltzTraP2, band interpolation and Boltzmann transport (7 atoms, 3 bands, 579 irreducible k-points): 11 s on 4 vCPUs (Intel Xeon).", "Together these used 19 vCPU-minutes."]}}